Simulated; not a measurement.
{"formula": "CsRe(H3PO4)(HPO4)2", "space_group": "P-1", "property": "lattice thermal conductivity", "of": {"temperature_K": 300}, "method": {"name": "the phonons' Boltzmann equation with three-phonon, four-phonon and isotope scattering but none by spins, and wave-like tunnelling between branches, on forces from r²SCAN", "program": "The DFT code, phono3py 4.13 and FourPhonon 1.3, with our own scripts for the force constants", "known_error": "In our tests near 300 K, some in PBEsol, crystals that were too anharmonic for this method or had imaginary modes came out at 0.3 to 4 times the measured value."}, "notes": ["The crystal is taken as perfectly ordered, and any mixing of its elements on one kind of site, as in a solid solution, would usually lower the conductivity, and greatly if their masses differ widely.", "The forces are those of the antiferromagnetic state that was calculated, at 0 K. Heat that the spins carry is left out, and so is their scattering of phonons. That scattering would lower the lattice's part, above all where the spins are disordered. In our test at 300 K, MnF₂, MnO and MnTe, and NiO and Fe₂O₃ with a U, came out at 0.7 to 1.4 times their measured conductivities, but Cr₂O₃ at 3.4 times.", "Wavevectors q are in the reciprocal axes of the conventional cell.", "The values leave out spin–orbit coupling.", "The remaining notes are on the crystal's structure and ground state.", "The magnetic orders were compared without spin–orbit coupling, which is strong on Re, and can change which is lowest.", "r²SCAN can choose the wrong magnetic order, or give one to a crystal that really has none."], "caution": "Some of these results are doubtful; see the notes after them.", "structure": {"cell": {"a": 8.675, "b": 8.668, "c": 8.818, "alpha": 116.86, "beta": 102.05, "gamma": 97.34}, "sites": [["Cs", "2i", 0.1541, 0.2617, 0.4301], ["Re", "2i", 0.0605, 0.5418, 0.1412], ["H", "2i", 0.2035, 0.9744, 0.9825], ["H", "2i", 0.301, 0.9729, 0.7346], ["H", "2i", 0.4303, 0.7391, 0.3204], ["H", "2i", 0.4339, 0.3041, 0.9391], ["H", "2i", 0.443, 0.701, 0.7773], ["P", "2i", 0.1748, 0.2283, 0.8898], ["P", "2i", 0.2628, 0.7433, 0.9987], ["P", "2i", 0.3734, 0.7436, 0.5461], ["O", "2i", 0.0323, 0.2417, 0.7608], ["O", "2i", 0.1221, 0.5996, 0.8296], ["O", "2i", 0.1648, 0.3345, 0.0824], ["O", "2i", 0.1738, 0.0362, 0.8384], ["O", "2i", 0.2006, 0.6379, 0.4353], ["O", "2i", 0.2175, 0.9273, 0.0686], ["O", "2i", 0.2654, 0.6966, 0.15], ["O", "2i", 0.3338, 0.3219, 0.875], ["O", "2i", 0.3857, 0.9437, 0.6705], ["O", "2i", 0.4227, 0.7504, 0.9587], ["O", "2i", 0.4584, 0.6625, 0.655], ["O", "2i", 0.5114, 0.2568, 0.5685]], "relaxed_in": "r²SCAN", "starting_structure": "a calculated one from the Open Quantum Materials Database"}, "values": {"conductivity_W_per_m_K": null}, "ground_state": {"method": "r²SCAN", "program": "dft", "energy_above_hull_meV_per_atom": 0, "magnetic_order": "antiferromagnetic"}, "notes_on_the_results": {"notes": ["The conductivity isn't settled, since the calculation gives its phonons a mean width of 8.3% of their frequencies, which is too wide for the method, whose limit is 8%. That width may be the method's error, since the crystal has stiff bonds, with phonons up to 3349 cm⁻¹, and where such bonds swing, as in a molecular ion, this method can overstate four-phonon scattering. Without four-phonon scattering, whose calculated rates are unsure once they are so high, the mean width would be 2.9%. The fitted force constants give no imaginary phonon.", "The solution itself came to 0.77 W/(m K), as a mean over directions. That and the figures below may be far off, and count as no values. In our tests, crystals that were too anharmonic mostly came out at 0.4 to 0.9 times their measured conductivities, but CuI at 4 times. The force constants were fitted to the forces in 142 randomly displaced supercells, with Born charges found by perturbation theory with PBEsol+U, on the crystal as relaxed in that, with a U of 2.5 eV on Re.", "By direction, the solution came to 0.79 W/(m K) along a, 0.85 along b and 0.87 along c, and its principal values are 0.54, 0.85 and 0.93. The lowest lies 35° from the normal to a and c. These values by direction aren't settled, since the mesh of phonons is too coarse for them.", "The heat capacity is 1.80 MJ/(m³ K). In displacements as large as classical thermal motion's, the cubic forces are 15% of the harmonic ones. The strongest bonds set that figure, which says little of a loosely held atom. Over all the modes, most of which carry little heat, the phonons' widths are on average 8.3% of their frequencies, and would be 2.9% without four-phonon scattering. Four-phonon collisions make 33% of the scattering of those that carry the heat.", "Half of the heat is carried by phonons below 29 cm⁻¹, and nine tenths below 219, in a spectrum that reaches 3349 and whose widest gap runs from 1297 to 2670. Half is carried by free paths of over 6.9 nm, in modes that hold 0.76% of the heat capacity. Half is carried by phonons that are faster than 1.5 km/s, and half by those that live longer than 4.5 ps. These medians follow whichever modes still carry the heat, so more scattering can raise them.", "By frequency, in steps of 50 cm⁻¹ from zero, the shares of the heat are 69, 7, 5, 6, 5, 1, 1 and 2%, with 5% above 400. By branch, counted from the lowest at each wavevector, the first 6 carry 16, 34, 15, 1, 1 and 1%, and the other 126 together 32%.", "These are the 8 modes with the largest shares of the heat on this mesh of 125 wavevectors, each with its number of equivalent wavevectors, its frequency, speed and lifetime, and their joint share: branch 2 at q = (1/5, 1/5, −1/5), ×2, 24 cm⁻¹, 2.5 km/s, 12 ps, 4.2%; branch 3 at q = (0, 1/5, −1/5), ×2, 31 cm⁻¹, 2.8 km/s, 7.7 ps, 4.1%; branch 2 at q = (0, 1/5, −1/5), ×2, 18 cm⁻¹, 2.0 km/s, 12 ps, 3.2%; branch 2 at q = (1/5, 0, −1/5), ×2, 23 cm⁻¹, 2.2 km/s, 9.8 ps, 3.0%; branch 2 at q = (1/5, −1/5, 0), ×2, 20 cm⁻¹, 1.7 km/s, 16 ps, 2.9%; branch 2 at q = (0, 0, 1/5), ×2, 15 cm⁻¹, 1.8 km/s, 14 ps, 2.9%; branch 3 at q = (1/5, 0, 0), ×2, 25 cm⁻¹, 2.7 km/s, 5.5 ps, 2.5%; branch 2 at q = (0, 1/5, 0), ×2, 14 cm⁻¹, 1.6 km/s, 14 ps, 2.4%. The modes nearest Γ also stand for the longer waves that the mesh misses, so their shares, and those of the lowest frequencies, depend on the mesh. The four-phonon rates are sampled at random, so the lifetime and share of a mode that is scattered mostly that way can be far off.", "It would be 33% higher without four-phonon scattering, the same with one isotope of each element, and the same by relaxation times. Tunnelling between modes gives 57% of it, or 0.44 W/(m K), which is left out of the shares of the heat above. Our own correction for the longest sound waves, which phono3py's mesh samples poorly, gives 8% of the conductivity. In grains of 100 nm, whose walls scatter every phonon, it is 0.74 W/(m K), or 96% as much. That includes 0.44 W/(m K) of tunnelling, which was calculated again with the walls' scattering added to the modes' widths. Of the heat in those grains, tunnelling aside, half is carried below 31 cm⁻¹ and nine tenths below 237, and the lowest three branches carry 61%. Tunnelling isn't calculated again for the mean values without four-phonon scattering and with one isotope of each element, but is held at 0.44 W/(m K).", "By the fitted force constants, the lowest optical mode at Γ is 38 cm⁻¹, with 83% of its kinetic energy on Cs and 12% on O; and the lowest mode of the waves that double the cell, at q = (1/2, 0, 0), is 19 cm⁻¹, moving the atoms mostly along b, with 34% of its kinetic energy on Cs, 31% on Re, 24% on O and 11% on P. Under 40 cm⁻¹ the fit can be off by tens of cm⁻¹, and can hide a weak instability. A mode can be low because its atoms are heavy, so these shares needn't show which atom is held most loosely.", "At 300 K its phonons are strongly damped. Heat then also shifts their frequencies, which is left out, and can change the value by a third or more. The widths and the four-phonon share may be too high, and the conductivity too low, since the crystal has stiff bonds, with phonons up to 3349 cm⁻¹, and where such bonds swing, as in a molecular ion, this method can overstate four-phonon scattering. Hydrogen's zero-point motion is large, and its effect on the force constants is left out. In our test, r²SCAN gave LiH 1.5 times its measured conductivity, and NaH 3 times a pressed pellet's.", "A separate calculation of its harmonic spectrum, by frozen waves, found no imaginary mode at its own wavevectors.", "The remaining notes are on the crystal's structure and ground state.", "Without a U, the gap in r²SCAN of a compound with moments on an open d shell can be several times too narrow."]}, "run_times": {"this_property": ["Drawing of randomly displaced supercells: 9 s on 4 vCPUs (AMD EPYC).", "r²SCAN single point, 146 runs (spin-polarised): from 13 s (132 atoms, 4 k-points) to 8.8 min (220 atoms, 12 k-points) on 16 vCPUs, summing to 2.5 h.", "PBEsol+U single point, 3 runs (44 atoms, spin-polarised): from 26 s (3×3×3 k-mesh) to 85 s (96 k-points) on 16 vCPUs (Intel Xeon), summing to 2.4 min.", "PBEsol+U search for the lowest filling of the orbitals (44 atoms, 8 k-points, spin-polarised, light settings): 2.0 min on 4 vCPUs (Intel Xeon).", "PBEsol+U relaxation (44 atoms, 3×3×3 k-mesh, spin-polarised, 12 steps): 87 s on 16 vCPUs (Intel Xeon).", "PBEsol+U single point with band energies, 2 runs (44 atoms, 96 k-points, spin-polarised): 70 s (bands at 97 k-points) and 1.9 min (bands at 37 k-points) on 16 vCPUs.", "PBEsol+U DFPT permittivity and Born charges with their ground state (44 atoms, 36 k-points, further k-points of its own for the field's response, spin-polarised): 2.6 min on 16 vCPUs (Intel Xeon).", "phono3py and FourPhonon, phonon Boltzmann transport with three-phonon scattering and randomly sampled four-phonon processes, after a fit of force constants to given forces (44 atoms, 125 three-phonon q-points): 65 min on 16 vCPUs (AMD EPYC).", "Together these used 61 vCPU-hours."]}}